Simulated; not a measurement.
{"formula": "BaLaAuTeSe2", "space_group": "Cmcm", "property": "point defect", "of": {"defect": "Au vacancy"}, "method": {"name": "HSE06 supercell at one k-point, with the atoms held where r²SCAN+rVV10 left them after a search in PBEsol, and corrected for its size", "program": "VASP 6.6.1, with our DFT code for the band gap and the permittivities, and pydefect 0.10.1 for the correction"}, "notes": ["Charges from +1 to −1 were calculated, in a supercell of 48 atoms whose images lie 9.8 Å apart. There, at one mean-value k-point, away from Γ, VASP relaxed six defect structures with PBEsol, and then, with r²SCAN+rVV10, the best at each charge that the defect held. A relaxation stops, often at its first step in the second functional, once it is predicted to gain under 4 meV more in the first or 8 meV in the second, and that gain is counted. One that runs out of steps may have up to 50 meV left. The size correction (after Kumagai and Oba) uses a static permittivity of 12.3 to 19.6 by axis.", "A shallow level's depth isn't the hybrid's own, since the model takes its mass and permittivity from the study in r²SCAN.", "The remaining notes are on the crystal's structure and ground state.", "The gap in r²SCAN+rVV10 is typically 20 to 30% too narrow, by our tests."], "caution": "Some of these results are doubtful; see the notes after them.", "values": {"host_band_gap_eV": 1.76, "stable_charges": [0, -1], "transition_levels": [{"charges": "0/-1", "above_valence_band_eV": 0.03, "below_conduction_band_eV": 1.74, "kind": "shallow acceptor"}]}, "structure": {"cell": {"a": 4.371, "b": 14.642, "c": 11.563}, "sites": [["Ba", "4c", 0, 0.2272, 0.25], ["La", "4a", 0, 0, 0], ["Au", "4c", 0, 0.5272, 0.25], ["Te", "4c", 0, 0.9084, 0.25], ["Se", "8f", 0, 0.3656, 0.5664]], "relaxed_in": "r²SCAN+rVV10", "starting_structure": "a calculated one from the Open Quantum Materials Database"}, "ground_state": {"method": "r²SCAN+rVV10", "program": "our DFT code", "energy_above_hull_meV_per_atom": 62, "magnetic_order": "none"}, "notes_on_the_results": {"notes": ["VASP then ran HSE06 on two of the defect's structures and on the perfect cell, with the atoms held. Those are the states that were stable in r²SCAN or might become so, and the hybrid hasn't tested any other charge. The valence-band top is the perfect cell's highest level, moved by r²SCAN's step from its k-point to the true top, and the gap of 1.8 eV is HSE06's by our DFT code. These values leave out spin–orbit coupling, which narrows the ground state's gap by 0.08 eV.", "As the Fermi level rises through the gap, the defect's charge goes from 0 to −1. (0/−1) is shallow: no deeper state of its hole was found, and a hydrogen-like model with a calculated band mass of 0.5 free-electron masses binds it by roughly 0.027 eV. No positive state was found to be stable in the gap.", "Counting from the valence-band top, the study from r²SCAN+rVV10's energies, in the same gap, has (0/−1) shallow, about 0.027 eV from the valence-band top by a hydrogen-like model.", "At a charge of −1, its 2 nearest Se (at first 2.64 Å away) move by under 0.05 Å on average, and its 2 nearest Te (at first 2.79 Å away) move about 0.05 Å inwards.", "In HSE06 some of the charge is in a band at a charge of 0, so that state is left out.", "Much of the conduction-band bottom lies on La, whose 4f levels r²SCAN+rVV10 misplaces, so the defect's levels are less sure than usual.", "These further numbers aren't settled. A state at a charge of 0 isn't counted, since some of the charge is in a band. If it is counted, then by HSE06's own states, at 0 and −1, (0/−1) lies 0.11 eV above the valence-band top. The energy of so spread a hole depends on the cell. At its one k-point, the perfect crystal's highest filled level lies 0.10 eV below the valence-band top, and the hole gains up to 0.09 eV by exchange with itself."], "on_the_method": {"known_error": "This sort of defect wasn't checked systematically, but donors' levels deeper than 0.1 eV were 0.3 eV from measured ones on average, and anion vacancies' 0.5 eV."}}, "run_times": {"this_property": ["Our DFT code, r²SCAN single point, 2 runs (12 atoms): 12 s (24 k-points) and 22 s (120 k-points) on 4 vCPUs (AMD EPYC).", "Our DFT code, r²SCAN single point with band energies (12 atoms, 24 k-points, bands at 57 k-points): 11 s on 16 vCPUs (AMD EPYC).", "Our DFT code, r²SCAN single point with band energies (12 atoms, 24 k-points, bands at 12 k-points): 21 s on 4 vCPUs (AMD EPYC).", "Our DFT code, HSE06 single point with band energies (12 atoms, 48 k-points, bands at 1 k-point): 3.9 min on 16 vCPUs (AMD EPYC).", "Our DFT code, r²SCAN single point with band energies (12 atoms, 81 k-points, bands at 4 k-points): 19 s on 4 vCPUs (AMD EPYC).", "Our DFT code, r²SCAN DFPT Γ-point phonons, permittivity and Born charges with their ground state (12 atoms, 80 k-points, further k-points of its own for the field's response): 1.8 min on 16 vCPUs (AMD EPYC).", "pydefect, finite-size charge corrections, 7 runs: 2 to 3 s each on 4 vCPUs, summing to 15 s.", "Its runs, timed or not, include those on the perfect crystal, and the semilocal search for the defect's structures."]}}